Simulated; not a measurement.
{"formula": "CuTaO3", "space_group": "C2/m", "property": "effective masses", "method": {"name": "r²SCAN without spin–orbit coupling or phonons, as the bare bands' conductivity masses, averaged over each edge's carriers at 300 K", "program": "The DFT code and BoltzTraP2 26.3.1"}, "notes": ["A carrier's mass is the harmonic mean over directions.", "The distance to the next band is the least at one k-point, among the states within 0.1 eV of the edge.", "A density-of-states mass gives the effective density of states at 300 K, and can lie under the conductivity mass where a band isn't parabolic.", "Spin–orbit coupling on its heavy atoms can change the masses markedly.", "Coordinates of k are in the reciprocal axes of the conventional cell.", "The remaining notes are on the crystal's structure and ground state.", "r²SCAN binds monovalent Cu in oxides too weakly against divalent Cu and the metal, by about 0.1 eV for each Cu atom in our test against measurement. So it makes Cu₂O unstable against CuO and Cu, though the real one is stable.", "r²SCAN puts Cu's and Ag's filled d levels too high, so such a compound's gap is typically 0.8 to 1.5 eV too narrow, and can close."], "caution": "Some of these results are doubtful; see the notes after them.", "values": {"electron_mass_mₑ": 4.1, "electron_masses_by_direction_mₑ": {"along b": 2.0, "at 3° from [10−1]": 5.1, "at 23° from [101]": 28}, "electron_density_of_states_mass_mₑ": 7.6, "effective_density_of_conduction_states_at_300_K_per_cm3": 5.3e+20, "conduction_bottom_at": "near k = (0, 0.62, 0)", "distance_to_the_next_conduction_band_eV": 0.28, "hole_mass_mₑ": 21, "hole_masses_by_direction_mₑ": {"at 23° from [101]": 14, "along b": 23, "at 4° from [10−1]": 37}, "hole_density_of_states_mass_mₑ": 17, "effective_density_of_valence_states_at_300_K_per_cm3": 1.8e+21, "valence_top_at": "Γ", "distance_to_the_next_valence_band_eV": 0.0}, "structure": {"cell": {"a": 9.523, "b": 8.534, "c": 6.762, "beta": 90.21}, "sites": [["Cu", "4g", 0, 0.1542, 0], ["Cu", "4i", 0.2187, 0, 0.2034], ["Ta", "4h", 0, 0.2005, 0.5], ["Ta", "4i", 0.252, 0, 0.7294], ["O", "4i", 0.1287, 0, 0.4431], ["O", "4i", 0.3185, 0, 0.9793], ["O", "8j", 0.0958, 0.1631, 0.7588], ["O", "8j", 0.1312, 0.3386, 0.3915]], "relaxed_in": "r²SCAN", "starting_structure": "a calculated one from the Materials Project"}, "ground_state": {"method": "r²SCAN", "program": "dft", "energy_above_hull_meV_per_atom": 42, "magnetic_order": "none"}, "notes_on_the_results": {"notes": ["With spin–orbit coupling the valence top is at a point near k = (0, 0.17, 0), so the holes' masses may differ from these.", "The remaining notes are on the crystal's structure and ground state.", "Learned potentials relaxed some other structures of this formula and put them higher, and DFT didn't calculate them, so one may still be lower."], "on_the_method": {"known_error": "We have no test on bands as narrow as its electrons' and holes', whose masses depend strongly on the functional, and whose real carriers often hop as small polarons."}}, "run_times": {"this_property": ["r²SCAN single point with band energies, 5 runs (20 atoms, 36 k-points): from 10 s (bands at 60 k-points) to 20 s (bands at 291 k-points) on 16 vCPUs (AMD EPYC), summing to 78 s.", "r²SCAN single point with band energies (20 atoms, 36 k-points, bands at 2 k-points): 10 s on 4 vCPUs (AMD EPYC).", "BoltzTraP2, band interpolation and Boltzmann transport (20 atoms, 4 bands, 580 irreducible k-points): 3 s on 4 vCPUs (AMD EPYC).", "Together these used 22 vCPU-minutes."]}}